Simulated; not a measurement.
{"formula": "NiIrSi", "space_group": "F-43m", "property": "relaxed structure and formation energy", "method": {"name": "r²SCAN", "program": "our DFT code", "known_error": "On alloys and other crystals with few anions or none in our tests, it missed measured formation enthalpies by 0.05 eV per atom and volumes by 1.5% on average. Its competing phases and elements may have used any of our builds. Put on one zero, their energies agreed within 0.13 meV per atom in nine of ten, but about one magnetic run in fifty ended in another state."}, "notes": ["A learned potential took the relaxation's first steps, and DFT finished it. No distortion of lower symmetry was looked for, except any that an order of spins or orbitals brings, so the crystal may be unstable against one.", "The values with spin–orbit coupling rest on a further run, with no atom moved. All the others leave it out. In our tests on six compounds, our DFT code and VASP differed by 0.01 eV per atom on average in the coupling's effect on the formation energy.", "The hull is built from a list of measured and predicted phases of these elements, in the same method. Most of those were relaxed by a learned potential and then loosely by DFT, which in a few left the potential's cell as it was.", "In our tests the cohesive energies of 22 transition metals missed by 0.4 eV per atom on average, and a compound carries its elements' errors in proportion.", "The states at the Fermi level are averaged over about 0.1 eV.", "The formation energy is relative to ferromagnetic fcc Ni, fcc Ir and diamond Si."], "caution": "Some of these results are doubtful; see the notes after them.", "values": {"formation_energy_eV_per_atom": -0.581, "energy_above_hull_meV_per_atom": 0, "cohesive_energy_eV_per_atom": 6.06, "band_gap_eV": 0.0, "states_at_fermi_level_per_eV_per_atom": 0.39, "unenhanced_sommerfeld_coefficient_mJ_per_K2_per_mol_of_atoms": 0.91, "density_g_per_cm3": 11.49, "volume_Å3_per_atom": 13.43, "magnetic_order": "none", "formation_energy_with_spin_orbit_eV_per_atom": -0.565, "band_gap_with_spin_orbit_eV": 0.0, "states_at_fermi_level_with_spin_orbit_per_eV_per_atom": 0.4, "dimensions_of_bonding": 3, "is_polar": false, "nearest_neighbours_Å": {"Ir–Si": 2.36, "Ni–Si": 2.36}, "neighbours": {"Ni": "4 Si at 2.36 Å and 6 Ir at 2.72 Å", "Ir": "4 Si at 2.36 Å and 6 Ni at 2.72 Å", "Si": "4 Ir at 2.36 Å and 4 Ni at 2.36 Å"}, "shortest_distances_of_other_pairs_Å": {"Ni–Ni": 3.85, "Ir–Ir": 3.85, "Si–Si": 3.85}, "lowest_mixture_of_other_formulas": [{"formula": "Ir3Si2", "space_group": "P-3m1", "share_of_atoms": 0.556, "formation_energy_eV_per_atom": -0.68, "structure_is_by_analogy": true}, {"formula": "Ni3Si", "space_group": "Pm-3m", "share_of_atoms": 0.444, "formation_energy_eV_per_atom": -0.437, "structure_is_from": "the Materials Project"}], "energy_above_that_mixture_meV_per_atom": -10}, "structure": {"cell": {"a": 5.443}, "sites": [["Ni", "4a", 0, 0, 0], ["Ir", "4b", 0.5, 0.5, 0.5], ["Si", "4c", 0.25, 0.25, 0.25]], "relaxed_in": "r²SCAN", "before_relaxation": {"source": "a calculated one from the Open Quantum Materials Database", "space_group": "F-43m", "cell": {"a": 5.483}, "sites": [["Ni", "4a", 0, 0, 0], ["Ir", "4b", 0.5, 0.5, 0.5], ["Si", "4c", 0.25, 0.25, 0.25]]}}, "notes_on_the_results": {"notes": ["Learned potentials relaxed some other structures of this formula and put them higher, and DFT didn't calculate them, so one may still be lower. The nearest is in space group Pnma, and is estimated to lie about 50 meV per atom higher.", "The relaxed crystal is itself among the listed phases, one from OQMD.", "No lower state came from starting with parallel spins."]}, "run_times": {"relaxation_and_ground_state": ["The learned potential PET-OMat, first guess at the structure, which DFT may not use (3 atoms): 9 s on 4 vCPUs (AMD EPYC).", "Our DFT code, r²SCAN single point, 4 runs (3 atoms): from 5 s (6×6×6 k-mesh, spin-polarised) to 7 s (9×9×9 k-mesh, spin-polarised, light settings) on 4 vCPUs (AMD EPYC), summing to 24 s.", "Our DFT code, r²SCAN relaxation, 2 runs (3 atoms, 5 steps): 8 s (1,024 k-points) and 13 s (17×17×17 k-mesh) on 4 vCPUs (AMD EPYC).", "Our DFT code, r²SCAN single point with band energies (3 atoms, 10×10×10 k-mesh, bands at 177 k-points): 8 s on 4 vCPUs (AMD EPYC).", "Our DFT code, r²SCAN single point with density of states (3 atoms, 15×15×15 k-mesh): 11 s on 4 vCPUs (AMD EPYC).", "Our DFT code, r²SCAN+SOC single point with density of states (3 atoms, 15×15×15 k-mesh): 20 s on 4 vCPUs (AMD EPYC).", "Together these used 6.2 vCPU-minutes."]}}